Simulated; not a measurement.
{"formula": "MoNiRu", "space_group": "P2_1/m", "property": "orbital make-up of the electronic states", "method": {"name": "r²SCAN, with Löwdin's projections of the states", "program": "our DFT code", "known_error": "In our tests on 61 crystals, our DFT code and VASP agreed within 0.05 eV on a centre and 1 point on a share nine times in ten, but another choice of orbitals often changes a share by 10 to 60% of itself, and typically moves a centre by 0.1 eV, or by 0.3 for an early metal's d and 0.7 for a metal's p."}, "notes": ["Our DFT code projects the states on free atoms' orbitals, made orthogonal by Löwdin's method, and our own script averages over energy, so counts and shares are approximate.", "A shell's centre is the mean energy of the middle 80% of its filled states, over all its element's atoms, and its marks are the means around their 10% and 90% points. Its count includes its share of the bonds, so a formally empty shell has one too.", "Energies are from the Fermi level, and states are counted down to −12 eV, or −17 for Mo 4d. A shell may have gaps between its marks, so its centre is a mean and needn't be a level. Weight in a distant band can pull a mark far out, and the centre too.", "Densities of states are of both spins, and are converged to about 5%, except beside narrow peaks and in dips. Those at the Fermi level are averaged over about 0.1 eV, so beside a steep edge they take in its tail.", "The rest of the states lies in shells that aren't named, such as most elements' outer s, or in no orbital, as between the atoms. Most metals' empty p shells aren't projected on, so their neighbours' counts and shares take in part of that weight."], "structure": {"cell": {"a": 4.604, "b": 4.241, "c": 4.634, "beta": 119.1}, "sites": [["Mo", "2e", 0.177, 0.25, 0.182], ["Ni", "2e", 0.4926, 0.25, 0.8471], ["Ru", "2e", 0.8189, 0.25, 0.4887]], "relaxed_in": "r²SCAN", "starting_structure": "a calculated one from the Alexandria database"}, "values": {"filled_shells": {"Mo 4d": {"electrons_per_atom": 5.2, "centre_eV": -2.81, "lower_mark_eV": -5.1, "upper_mark_eV": -0.6}, "Ni 3d": {"electrons_per_atom": 8.8, "centre_eV": -2.06, "lower_mark_eV": -4.0, "upper_mark_eV": -0.7}, "Ru 4d": {"electrons_per_atom": 7.2, "centre_eV": -2.99, "lower_mark_eV": -5.1, "upper_mark_eV": -0.8}}, "states_at_the_fermi_level_per_eV_per_atom": 0.77, "mean_states_per_eV_per_atom_in_ranges_from_the_fermi_level": {"−1.5 to 0 eV": 1.4, "−0.3 to 0 eV": 0.78, "0 to 0.3 eV": 0.69, "0 to 1.5 eV": 0.7}, "shares_at_the_fermi_level_percent": {"Mo 4d": 32, "Ni 3d": 31, "Ru 4d": 27, "the rest": 9}, "states_at_the_fermi_level_per_eV_per_atom_of_its_element": {"Mo 4d": 0.75, "Ni 3d": 0.71, "Ru 4d": 0.63}}, "ground_state": {"method": "r²SCAN", "program": "our DFT code", "energy_above_hull_meV_per_atom": 22, "magnetic_order": "none"}, "notes_on_the_results": {"notes": ["Within 1.5 eV of the Fermi level the density of states, per eV and atom and averaged over about 0.1 eV, is highest (1.90) at the lower end of that range. Within 1.5 eV of the Fermi level it is lowest (0.54) at +0.85 eV."]}, "run_times": {"this_property": ["Our DFT code, r²SCAN single point with density of states (6 atoms, 9×9×9 k-mesh, 16×16×16 k-mesh for the density of states): 28 s on 16 vCPUs (AMD EPYC)."]}}